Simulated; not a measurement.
{"formula": "LiHC2O2", "space_group": "P-1", "property": "elastic stiffness", "method": {"name": "r²SCAN, from the stresses under strains of about 1% with the atoms relaxed, at 0 K", "program": "dft", "known_error": "In our tests of r²SCAN on semiconductors and insulators without moments, the bulk modulus was typically 6% from the measured one (167 crystals), and the shear modulus 4%, mostly too high (57)."}, "notes": ["The constants are the independent ones, in Voigt's notation, with x along a and y in the plane of a and b.", "The first three moduli are a polycrystal's, as Hill's means of Reuss's and Voigt's bounds, and they give the sound speeds and the Debye temperature. The hydrostatic bulk modulus is a single crystal's, in the limit of zero pressure. The minimum conductivity is Cahill's estimate of what vibrations alone would carry in the same solid fully disordered, at high temperature, and isn't the crystal's.", "Cahill's estimate counts every atom, as if the stiff vibrations within a molecule carried heat like the rest, so it may be far too high.", "An elastically stable crystal can still have unstable vibrations.", "The remaining notes are on the crystal's structure and ground state.", "The gap in r²SCAN is typically 20 to 30% too narrow, by our tests."], "caution": "Some of these results are doubtful; see the notes after them.", "values": {"bulk_modulus_GPa": 39.5, "shear_modulus_GPa": 19.6, "young_modulus_GPa": 50.4, "poisson_ratio": 0.29, "elastically_stable": true, "elastic_constants_GPa": {"C11": 57.7, "C12": 21.3, "C13": 34.4, "C22": 72.8, "C23": 23.5, "C33": 138, "C44": 24.9, "C55": 25.9, "C66": 11.8, "C14": 5.2, "C15": 7.8, "C16": -1.1, "C24": 8.5, "C25": 2.9, "C26": -5.7, "C34": -5.9, "C35": 43.1, "C36": 0.7, "C45": -2.9, "C46": 7.0, "C56": 1.6}, "density_g_per_cm3": 1.82, "hydrostatic_bulk_modulus_GPa": 31.7, "bulk_modulus_bounds_GPa": [31.7, 47.4], "shear_modulus_bounds_GPa": [14.0, 25.1], "universal_anisotropy_index": 4.4, "bulk_over_shear_modulus": 2.02, "young_moduli_along_x_y_z_GPa": [44.3, 55.1, 54.8], "linear_compressibilities_along_x_y_z_per_TPa": [12.5, 10.7, 8.35], "longitudinal_sound_speed_km_per_s": 6.01, "transverse_sound_speed_km_per_s": 3.28, "mean_sound_speed_km_per_s": 3.66, "debye_temperature_K": 510, "minimum_lattice_thermal_conductivity_W_per_m_K": 1.5}, "structure": {"cell": {"a": 3.329, "b": 4.932, "c": 7.445, "alpha": 77.04, "beta": 86.69, "gamma": 78.76}, "sites": [["Li", "2i", 0.0504, 0.3222, 0.3779], ["H", "2i", 0.3568, 0.3225, 0.9499], ["C", "2i", 0.3, 0.0619, 0.7527], ["C", "2i", 0.4175, 0.1058, 0.9323], ["O", "2i", 0.0968, 0.2726, 0.6457], ["O", "2i", 0.3971, 0.8182, 0.7165]], "relaxed_in": "r²SCAN", "starting_structure": "a measured one from the Crystallography Open Database"}, "ground_state": {"method": "r²SCAN", "program": "dft", "energy_above_hull_meV_per_atom": 159, "magnetic_order": "none"}, "notes_on_the_results": {"notes": ["The crystal is so anisotropic that its polycrystal's moduli are only a rough guide."]}, "run_times": {"this_property": ["r²SCAN relaxation in a fixed cell for the elastic constants, 13 runs (12 atoms, 160 k-points): from 6 s (2 steps) to 14 s (8 steps) on 16 vCPUs (AMD EPYC), summing to 2.2 min."]}}